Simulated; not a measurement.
{"formula": "CsMgInAs2", "space_group": "C2/m", "property": "spin–orbit splittings at the band edges", "method": {"name": "r²SCAN with spin–orbit coupling", "program": "dft", "known_error": "In our tests on 11 semiconductors with no atom heavier than tellurium, r²SCAN's split-off energies were typically 5% under the measured ones (in Carrier and Wei, arXiv:cond-mat/0403409), while its gaps are usually too narrow, and its spin splittings have had only one test against measurement (Sakano et al., arXiv:1205.3005)."}, "notes": ["The bands, and so the gap, were made self-consistent with spin–orbit coupling, with no atom moved.", "The crystal has an inversion, which with time reversal keeps every level twofold, so no band's spins are split.", "Coordinates of k are in the reciprocal axes of the conventional cell."], "caution": "The crystal's structure or ground state is in some doubt; see the notes after the results.", "values": {"r²SCAN_gap_without_the_coupling_eV": 1.12, "r²SCAN_gap_with_the_coupling_eV": 1.05, "valence_top_at": "zone-boundary point k = (0, 0, 0.5)", "conduction_bottom_at": "Γ", "valence_spin_splitting_meV": 0, "valence_spin_splitting_coefficient_α_eV_Å": 0, "conduction_spin_splitting_meV": 0, "conduction_spin_splitting_coefficient_α_eV_Å": 0}, "structure": {"cell": {"a": 14.066, "b": 4.417, "c": 10.387, "beta": 98.34}, "sites": [["Cs", "4i", 0.1503, 0, 0.1548], ["Mg", "4i", 0.1816, 0, 0.5661], ["In", "4i", 0.4484, 0, 0.3238], ["As", "4i", 0.1232, 0, 0.7991], ["As", "4i", 0.3707, 0, 0.5612]], "relaxed_in": "r²SCAN+rVV10", "starting_structure": "a calculated one from the Alexandria database"}, "ground_state": {"method": "r²SCAN+rVV10", "program": "dft", "energy_above_hull_meV_per_atom": 0, "magnetic_order": "none"}, "notes_on_the_results": {"notes": ["Without the coupling, neither edge is a threefold level that lies clear of the other bands, so no split-off energy is given.", "The remaining notes are on the crystal's structure and ground state.", "At its size, the gap in r²SCAN+rVV10 is typically 20 to 40% too narrow, by our tests, and can be under half the real one."]}, "run_times": {"this_property": ["r²SCAN single point, 2 runs (10 atoms): 10 s (30 k-points) and 27 s (120 k-points) on 4 vCPUs (Intel Xeon).", "r²SCAN single point with band energies (10 atoms, 30 k-points, bands at 77 k-points): 19 s on 16 vCPUs (AMD EPYC).", "r²SCAN single point with band energies (10 atoms, 30 k-points, bands at 20 k-points): 17 s on 4 vCPUs (Intel Xeon).", "r²SCAN+SOC single point with band energies (10 atoms, 30 k-points, with a search for the band edges over many further k-points): 8 s on 16 vCPUs (AMD EPYC).", "Together these used 11 vCPU-minutes."]}}